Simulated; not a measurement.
{"formula": "Na2Sn(OH)6", "space_group": "R-3", "property": "electric field gradients and quadrupole couplings", "method": {"name": "r²SCAN+rVV10", "program": "dft", "known_error": "In our tests on 74 crystals, 83 quadrupole couplings of various elements lay typically 10% from the measured ones, and within 25% four times in five, though small ones can be far off."}, "notes": ["The gradients are for atoms at rest. Vzz is the tensor's principal value of largest size. A coupling is the size of eQVzz/h, for the isotope's tabulated quadrupole moment Q (Stone, IAEA, INDC(NDS)-0833, 2021).", "Spin–orbit coupling is left out, which can move the gradients at and beside Sn. In our tests it moved some heavy elements' by next to nothing, and Bi's in Bi₂Se₃ by over half.", "Our tests had no ²H. Where water or a CH₃, NH₃ or NH₄ group turns, a measured coupling is an average, and can be far smaller.", "The remaining notes are on the crystal's structure and ground state.", "A real form can lie above another if it is made at high pressure or temperature. DFT can also misrank two forms, as r²SCAN puts rutile above anatase, and hcp Co above bcc.", "The gap in r²SCAN+rVV10 is typically 20 to 30% too narrow, by our tests."], "caution": "The crystal's structure or ground state is in some doubt; see the notes after the results.", "structure": {"cell": {"a": 5.875, "c": 13.922}, "sites": [["Na", "6c", 0, 0, 0.333], ["Sn", "3a", 0, 0, 0], ["O", "18f", 0.0373, 0.3724, 0.7479], ["H", "18f", 0.0937, 0.7057, 0.519]], "relaxed_in": "r²SCAN+rVV10", "starting_structure": "a calculated one from the Materials Project"}, "values": {"sites": {"Na": {"Vzz_1e21_V_per_m2": 0.51, "asymmetry": 0.0, "Vzz_axis": "along c", "isotope": "23Na", "quadrupole_coupling_size_MHz": 1.27, "highest_NQR_line_MHz": 0.636}, "Sn": {"Vzz_1e21_V_per_m2": -0.75, "asymmetry": 0.0}, "O": {"Vzz_1e21_V_per_m2": 11.9, "asymmetry": 0.79, "isotope": "17O", "quadrupole_coupling_size_MHz": 7.37, "highest_NQR_line_MHz": 2.02}, "H": {"Vzz_1e21_V_per_m2": 4.26, "asymmetry": 0.07, "isotope": "2H", "quadrupole_coupling_size_MHz": 0.294, "highest_NQR_line_MHz": 0.225}}}, "ground_state": {"method": "r²SCAN+rVV10", "program": "dft", "energy_above_hull_meV_per_atom": 8, "magnetic_order": "none"}, "notes_on_the_results": {"notes": ["The remaining notes are on the crystal's structure and ground state.", "The crystal's relaxation moved far from the starting structure.", "The crystal lies 8 meV per atom above another structure of this formula, one from OQMD in space group P-3."]}, "run_times": {"this_property": ["r²SCAN+rVV10 single point with electric field gradients (15 atoms, 7×7×7 k-mesh): 4 s on 16 vCPUs (AMD EPYC)."]}}